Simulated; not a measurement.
{"formula": "BaCuTiS3", "space_group": "Cmcm", "property": "magnetic ground state among collinear orders", "method": {"name": "r²SCAN", "program": "dft", "known_error": "On insulators without a U in our tests, it told rightly whether a magnet has a net moment or is an antiferromagnet in 124 of 135, missed measured ordered moments by 0.4 μB on average, and gave an order to 9 of 22 that really have none. Its competing phases and elements may have used one too. Put on one zero, their energies agreed within 0.13 meV per atom in nine of ten, but about one magnetic run in fifty ended in another state."}, "notes": ["The moments are spins alone, and a site's is that within a sphere whose radius is about 0.4 of its atom's shortest bond."], "caution": "Some of these results are doubtful; see the notes after them.", "values": {"magnetic_order": "ferromagnetic", "kind_of_order_is_decided_in_this_method": false, "net_moment_μB_per_formula_unit": 1.0, "magnetisation_T": 0.095, "site_moments_μB": {"Ti": 0.83}, "list_of_orders": [{"order": "spins opposed in none of the Ti–Ti pairs at 3.87 Å, none at 4.77 Å and all at 6.95 Å", "energy_meV_per_magnetic_atom": -0.2}, {"order": "parallel spins", "energy_meV_per_magnetic_atom": 0}, {"order": "spins opposed in none of the Ti–Ti pairs at 3.87 Å, half at 4.77 Å and all at 6.95 Å", "energy_meV_per_magnetic_atom": 0.6}, {"order": "spins opposed in none of the Ti–Ti pairs at 3.87 Å, half at 4.77 Å and none at 6.95 Å", "energy_meV_per_magnetic_atom": 0.8}, {"order": "spins opposed in none of the Ti–Ti pairs at 3.87 Å, all at 4.77 Å and all at 6.95 Å", "energy_meV_per_magnetic_atom": 0.9}]}, "structure": {"cell": {"a": 3.868, "b": 13.357, "c": 9.533}, "sites": [["Ba", "4c", 0, 0.251, 0.25], ["Cu", "4c", 0, 0.5306, 0.25], ["Ti", "4a", 0, 0, 0], ["S", "4c", 0, 0.9366, 0.25], ["S", "8f", 0, 0.3767, 0.5497]], "relaxed_in": "r²SCAN", "starting_structure": "a calculated one from the Alexandria database"}, "ground_state": {"method": "r²SCAN", "program": "dft", "energy_above_hull_meV_per_atom": 44}, "notes_on_the_results": {"notes": ["By their coarse meshes of k-points, the list's energies can be several meV off.", "The magnetic order is undecided, since the lowest states are too close to rank with confidence. One of them has opposed spins and no net moment, and the values are for another. The pairs that S bridges at over 140° are Ti–S–Ti at 4.77 Å (141°).", "No state is clearly lower than this one, of those found from ten collinear starts. The list's distances and energies, per Ti, are from rougher runs with fewer k-points, on the structure relaxed from parallel spins. With the full k-points, and relaxed only where that promised a gain, the best other state lies 0.2 meV per Ti lower. That is so slight that parallel spins are shown by convention. In the rougher runs, an opposed order at +0.9 meV per Ti has a gap in r²SCAN that is 0.25 eV wider than parallel spins'. The list leaves out further states, from +1.0 up.", "Without a U, the gap in r²SCAN of a compound with moments on an open d shell can be several times too narrow."]}}